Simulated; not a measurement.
{"formula": "Sc5TiN6", "space_group": "C2/m", "property": "vacancy", "of": {"defect": "Sc vacancy", "site": ["Sc", "2a", 0, 0, 0], "charge": 0}, "method": {"name": "r²SCAN supercell, relaxed in a fixed cell", "program": "dft", "known_error": "In 25 pure metals the vacancy's energy was 0.3 eV from the measured one on average and up to 1.1 eV off; no alloy or metallic compound was checked, and of magnetic compounds only two oxides, whose O vacancies were 0.3 and 0.9 eV too high."}, "notes": ["It is in a supercell of 72 atoms that repeats every 9.4 Å.", "In the compound the chemical potential of Sc is at most its element's, and wherever it is lower, the vacancy costs less by as much.", "An element's sites are numbered in the order in which the structure lists them."], "values": {"formation_energy_with_its_atom_put_in_its_element_eV": 5.34, "the_same_with_no_atom_moved_eV": 7.14, "element_as": "hcp Sc (space group P6_3/mmc, ferromagnetic in r²SCAN, unlike the real metal; the moments lower that metal by about 40 meV per Sc atom)", "change_of_net_moment_muB": 0.0}, "structure": {"cell": {"a": 5.443, "b": 9.426, "c": 5.442, "beta": 109.5}, "sites": [["Sc", "2a", 0, 0, 0], ["Sc", "4g", 0, 0.3338, 0], ["Sc", "4h", 0, 0.1666, 0.5], ["Ti", "2d", 0, 0.5, 0.5], ["N", "4i", 0.2579, 0, 0.7439], ["N", "8j", 0.2431, 0.3382, 0.7441]], "relaxed_in": "r²SCAN", "starting_structure": "a calculated one from the Alexandria database"}, "ground_state": {"method": "r²SCAN", "program": "dft", "energy_above_hull_meV_per_atom": 0, "magnetic_order": "none"}, "notes_on_the_results": {"notes": ["Of the sites that DFT relaxed, the cheapest is Sc1.", "Relaxing moves the nearest atoms: 6 N by 0.13 Å outwards on average.", "A learned potential (PET-OMat) gave DFT its first guesses, and found no other low minimum by pushing the atoms around this vacancy. Also relaxed: Sc2, 0.01 eV higher (its largest move is N's 0.17 Å); Sc3, 0.44 eV higher (its largest move is N's 0.12 Å). Part of that comparison is only on the relaxation's coarser k-points."]}, "run_times": {"this_property": ["The learned potential PET-OMat, relaxations of a supercell with a vacancy (71 atoms, 3 defect positions): 57 s on 16 vCPUs (AMD EPYC).", "r²SCAN relaxation in a fixed cell, 4 runs (3×3×3 k-mesh): from 30 s to 46 s (both of those: 71 atoms, 5 steps) on 16 vCPUs (AMD EPYC), summing to 2.5 min.", "r²SCAN single point, 11 runs (71 atoms): from 22 s (3×3×3 k-mesh) to 2.6 min (180 k-points) on 16 vCPUs (AMD EPYC), summing to 11 min.", "r²SCAN single point, 2 runs (12 atoms): 10 s (162 k-points) and 69 s (1,080 k-points) on 4 vCPUs (Intel Xeon).", "Together these used 3.9 vCPU-hours.", "Its runs, timed or not, include those on the perfect crystal, but not any shared ones behind its element's energy."]}}